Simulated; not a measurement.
{"formula": "Ga(IO3)3", "space_group": "P6_3", "property": "electric field gradients and quadrupole couplings", "method": {"name": "r²SCAN", "program": "dft", "known_error": "In our tests on 74 crystals, 83 quadrupole couplings of various elements lay typically 10% from the measured ones, and within 25% four times in five, though small ones can be far off."}, "notes": ["The gradients are for atoms at rest. Vzz is the tensor's principal value of largest size. A coupling is the size of eQVzz/h, for the isotope's tabulated quadrupole moment Q (Stone, IAEA, INDC(NDS)-0833, 2021). A site's number counts its element's sites in the structure's order.", "Spin–orbit coupling is left out, which can move the gradients at and beside I. In our tests it moved some heavy elements' by next to nothing, and Bi's in Bi₂Se₃ by over half.", "The remaining notes are on the crystal's structure and ground state.", "The gap in r²SCAN is typically 20 to 30% too narrow, by our tests."], "structure": {"cell": {"a": 9.128, "c": 5.308}, "sites": [["Ga", "2b", "1/3", "2/3", 0], ["I", "6c", 0.0226, 0.3364, 0.642], ["O", "6c", 0.0482, 0.2207, 0.8928], ["O", "6c", 0.127, 0.5498, 0.7894], ["O", "6c", 0.1915, 0.7128, 0.2283]], "relaxed_in": "r²SCAN", "starting_structure": "a measured one from the Crystallography Open Database"}, "values": {"sites": {"Ga": {"Vzz_1e21_V_per_m2": 0.142, "asymmetry": 0.0, "isotope": "69Ga", "quadrupole_coupling_size_MHz": 0.587, "highest_NQR_line_MHz": 0.293}, "I": {"Vzz_1e21_V_per_m2": -55.9, "asymmetry": 0.25, "Vzz_axis": "at 50° to its shortest bond (to O)", "isotope": "127I", "quadrupole_coupling_size_MHz": 929, "highest_NQR_line_MHz": 275}, "O1": {"Vzz_1e21_V_per_m2": 14.8, "asymmetry": 0.35, "isotope": "17O", "quadrupole_coupling_size_MHz": 9.18, "highest_NQR_line_MHz": 2.69}, "O2": {"Vzz_1e21_V_per_m2": 13.7, "asymmetry": 0.47, "isotope": "17O", "quadrupole_coupling_size_MHz": 8.45, "highest_NQR_line_MHz": 2.44}, "O3": {"Vzz_1e21_V_per_m2": 14.5, "asymmetry": 0.41, "isotope": "17O", "quadrupole_coupling_size_MHz": 8.96, "highest_NQR_line_MHz": 2.61}}}, "ground_state": {"method": "r²SCAN", "program": "dft", "energy_above_hull_meV_per_atom": 0, "magnetic_order": "none"}, "notes_on_the_results": {"notes": ["By Löwdin's projections, I's p orbital along the axis of Vzz holds 1.14 electrons, and the two across it 0.84 each on average. These counts move charge from anions to cations, so they compare only between sites with like neighbours, and to about 0.03 electron. In our tests such counts followed large changes of a gradient, but not always those of about 10%."]}, "run_times": {"this_property": ["r²SCAN single point with electric field gradients (26 atoms, 112 k-points): 31 s on 4 vCPUs (AMD EPYC).", "r²SCAN single point (26 atoms, 112 k-points): 38 s on 4 vCPUs (AMD EPYC).", "Together these used 4.6 vCPU-minutes."]}}